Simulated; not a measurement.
{"formula": "GeSbSe", "space_group": "Pnna", "property": "electronic permittivity and Born charges", "method": {"name": "HSE06 perturbation theory, with the ions held, on the structure from r²SCAN+rVV10", "program": "dft", "known_error": "In our tests of HSE06 on 19 crystals without moments, the electronic permittivity was typically 2% from the measured one, and at worst 35% too low."}, "notes": ["The indices and the reflectance, at normal incidence, hold well below the gap and above the vibrations, and the polarisability is by Clausius and Mossotti's relation. A single permittivity is a mean over directions, and the single index and the reflectance follow from the mean electronic permittivity. The principal indices are listed lowest first, and the birefringence is their spread.", "Tensors have x along a and y in the plane of a and b, and a Born tensor is that of the atom at its site's listed position, with a row for each direction of the field. An element's sites are numbered in the structure's order.", "The structure's stability wasn't tested in HSE06.", "The values leave out spin–orbit coupling.", "The remaining notes are on the crystal's structure and ground state.", "The gap in r²SCAN+rVV10 is typically 20 to 30% too narrow, by our tests."], "caution": "Some of these results are doubtful; see the notes after them.", "structure": {"cell": {"a": 5.364, "b": 10.746, "c": 12.353}, "sites": [["Ge", "4c", 0.25, 0, 0.2419], ["Ge", "4d", 0.68, 0.25, 0.25], ["Sb", "8e", 0.0741, 0.5995, 0.8819], ["Se", "8e", 0.075, 0.6464, 0.3803]], "relaxed_in": "r²SCAN+rVV10", "starting_structure": "a guess, made by putting other elements into another crystal's structure, and relaxing or resizing it with learned potentials"}, "values": {"electronic_permittivity": 9.79, "refractive_index": 3.13, "principal_refractive_indices": [2.912, 3.231, 3.234], "birefringence": 0.322, "reflectance_below_the_gap": 0.266, "electronic_polarisability_Å3_per_formula_unit": 15.8, "electronic_permittivity_tensor": [[10.5, 0, 0], [0, 10.4, 0], [0, 0, 8.48]], "born_charges_e": [{"site": "Ge1", "mean": 1.91, "tensor": [[2.64, 0.06, 0], [0.62, 2.06, 0], [0, 0, 1.04]]}, {"site": "Ge2", "mean": 1.67, "tensor": [[1.83, 0, 0], [0, 2.48, 0.2], [0, -0.52, 0.68]]}, {"site": "Sb", "mean": 0.04, "tensor": [[-0.14, -0.53, -0.08], [-0.22, -0.2, -0.08], [-0.18, 0.13, 0.46]]}, {"site": "Se", "mean": -1.83, "tensor": [[-2.1, 0.34, -0.13], [0.29, -2.07, -0.56], [-0.2, -0.49, -1.32]]}]}, "ground_state": {"method": "r²SCAN+rVV10", "program": "dft", "energy_above_hull_meV_per_atom": 14, "magnetic_order": "none"}, "notes_on_the_results": {"notes": ["Light that passes straight through the layers has indices of 3.231 and 3.234, which differ by 0.002.", "Where the gap without exact exchange is narrow or closed, as it is here, HSE06's electronic permittivity can be far off."]}, "run_times": {"this_property": ["HSE06 single point (24 atoms, 12 k-points): 1.7 min on 16 vCPUs (Intel Xeon).", "HSE06 DFPT permittivity and Born charges with their ground state (24 atoms, 12 k-points, further k-points of its own for the field's response): 20 min on 32 vCPUs (Intel Xeon).", "Together these used 11 vCPU-hours."]}}